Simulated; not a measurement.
{"series": "The ions of SiHₙ(OH)2, in the gas", "what_changes": "the number of H ligands, n", "about": "These values are gathered from the members' own records, and the series may have further members that aren't given here. A pair of members is compared in the methods that have both. The methods disagree on it if two put it in opposite orders, each by more than any stated margin, and it's otherwise too close to tell if one is within that margin. Signs are counted likewise. A percentage is null where the mean size is within the margin. Agreement between methods doesn't show that they're right.", "quantities": [{"quantity": "the vertical ionisation energy, in eV", "methods_and_checks": ["Single points in PySCF, in a triple-zeta basis with diffuse functions (quadruple zeta for CCSD(T)), on ωB97X-D3(BJ) structures, with a shared spin–orbit shift and, unless the value is vertical, zero-point energy. A member may never have been made. The check that follows covers only the members that are marked as within it. On 58 measured vertical ionisation energies of main-group molecules (all closed-shell, and mostly halides, hydrides and organics), ωB97M-V is off by a mean of 0.14 eV (1.3%), which passes the limit of 3% that was set beforehand, as do its trends."], "members": [{"member": "Si(OH)2", "ωB97M-V": 9.74, "PBE0-D3(BJ)": 9.58, "r²SCAN-D4": 9.42, "B2GP-PLYP-D3(BJ)": 9.63, "CCSD(T)": 9.77}, {"member": "SiH(OH)2", "ωB97M-V": 8.01, "PBE0-D3(BJ)": 8.22, "r²SCAN-D4": 8.19, "B2GP-PLYP-D3(BJ)": 8.13, "CCSD(T)": 8.13}, {"member": "SiH2(OH)2", "ωB97M-V": 11.59, "PBE0-D3(BJ)": 11.32, "r²SCAN-D4": 11.04, "B2GP-PLYP-D3(BJ)": 11.67, "CCSD(T)": 11.9}], "agreement": {"margin": 0.05, "all methods": {"on_each_member's_sign": {"agree": 3, "disagree": 0}, "on_each_pair's_order": {"agree": 3, "disagree": 0}}, "PBE0-D3(BJ) against ωB97M-V": {"on_each_member's_sign": {"agree": 3, "disagree": 0}, "on_each_pair's_order": {"agree": 3, "disagree": 0}, "mean_difference": -0.0733, "mean_absolute_difference_as_percent_of_the_mean_size": 2.2, "mean_absolute_difference_in_changes_between_members_as_percent_of_their_mean_size": 13.4}, "r²SCAN-D4 against ωB97M-V": {"on_each_member's_sign": {"agree": 3, "disagree": 0}, "on_each_pair's_order": {"agree": 3, "disagree": 0}, "mean_difference": -0.23, "mean_absolute_difference_as_percent_of_the_mean_size": 3.6, "mean_absolute_difference_in_changes_between_members_as_percent_of_their_mean_size": 20.4}, "B2GP-PLYP-D3(BJ) against ωB97M-V": {"on_each_member's_sign": {"agree": 3, "disagree": 0}, "on_each_pair's_order": {"agree": 3, "disagree": 0}, "mean_difference": 0.03, "mean_absolute_difference_as_percent_of_the_mean_size": 1.1, "mean_absolute_difference_in_changes_between_members_as_percent_of_their_mean_size": 6.4}, "CCSD(T) against ωB97M-V": {"on_each_member's_sign": {"agree": 3, "disagree": 0}, "on_each_pair's_order": {"agree": 3, "disagree": 0}, "mean_difference": 0.153, "mean_absolute_difference_as_percent_of_the_mean_size": 1.6, "mean_absolute_difference_in_changes_between_members_as_percent_of_their_mean_size": 7.8}}}, {"quantity": "the adiabatic ionisation energy, in eV", "methods_and_checks": ["Single points in PySCF, in a triple-zeta basis with diffuse functions (quadruple zeta for CCSD(T)), on ωB97X-D3(BJ) structures, with a shared spin–orbit shift and, unless the value is vertical, zero-point energy. A member may never have been made. Each ion has the lowest form that any start reached. Other isomers weren't searched for, and may lie lower. The check that follows covers only the members that are marked as within it. On 34 measured adiabatic ionisation energies of main-group molecules (mostly small hydrides, halides and alkyls, and none of Ga, In, Sn or Zn), ωB97M-V is off by a mean of 0.16 eV (1.6%), which passes the limit of 3% that was set beforehand, as do its trends."], "members": [{"member": "Si(OH)2", "ωB97M-V": 9.12, "PBE0-D3(BJ)": 8.94, "r²SCAN-D4": 8.79, "B2GP-PLYP-D3(BJ)": 8.99, "CCSD(T)": 9.14}, {"member": "SiH(OH)2", "ωB97M-V": 6.71, "PBE0-D3(BJ)": 6.94, "r²SCAN-D4": 6.99, "B2GP-PLYP-D3(BJ)": 6.79, "CCSD(T)": 6.82}, {"member": "SiH2(OH)2", "ωB97M-V": 10.56, "PBE0-D3(BJ)": 10.38, "r²SCAN-D4": 10.23, "B2GP-PLYP-D3(BJ)": 10.55, "CCSD(T)": 10.73}], "agreement": {"margin": 0.05, "all methods": {"on_each_member's_sign": {"agree": 3, "disagree": 0}, "on_each_pair's_order": {"agree": 3, "disagree": 0}}, "PBE0-D3(BJ) against ωB97M-V": {"on_each_member's_sign": {"agree": 3, "disagree": 0}, "on_each_pair's_order": {"agree": 3, "disagree": 0}, "mean_difference": -0.0433, "mean_absolute_difference_as_percent_of_the_mean_size": 2.2, "mean_absolute_difference_in_changes_between_members_as_percent_of_their_mean_size": 10.6}, "r²SCAN-D4 against ωB97M-V": {"on_each_member's_sign": {"agree": 3, "disagree": 0}, "on_each_pair's_order": {"agree": 3, "disagree": 0}, "mean_difference": -0.127, "mean_absolute_difference_as_percent_of_the_mean_size": 3.6, "mean_absolute_difference_in_changes_between_members_as_percent_of_their_mean_size": 15.8}, "B2GP-PLYP-D3(BJ) against ωB97M-V": {"on_each_member's_sign": {"agree": 3, "disagree": 0}, "on_each_pair's_order": {"agree": 3, "disagree": 0}, "mean_difference": -0.02, "mean_absolute_difference_as_percent_of_the_mean_size": 0.8, "mean_absolute_difference_in_changes_between_members_as_percent_of_their_mean_size": 5.5}, "CCSD(T) against ωB97M-V": {"on_each_member's_sign": {"agree": 3, "disagree": 0}, "on_each_pair's_order": {"agree": 3, "disagree": 0}, "mean_difference": 0.1, "mean_absolute_difference_as_percent_of_the_mean_size": 1.1, "mean_absolute_difference_in_changes_between_members_as_percent_of_their_mean_size": 3.9}}}, {"quantity": "the peak of the total cross section for ionisation by electrons, in Å²", "methods_and_checks": ["The binary-encounter-Bethe (BEB) model, on PySCF's Hartree–Fock orbitals with its threshold moved to DFT's ionisation energy, or on G₀W₀'s levels from ωB97X-D3(BJ). Both have core potentials beyond Ne. On 13 measured peak cross sections of main-group molecules (etchants, CO2 and halides of Si, Ga, Ge and Sn), BEB on Hartree–Fock's levels is off by a mean of 1.54 Å² (20.6%), and it misses the limits that were set beforehand (20% in values, 50% in their differences, and 85% of those with the right sign). On those 13, BEB on G₀W₀'s levels is off by 22.7%, and misses the limits too. On 7 more (alcohols, oxides of nitrogen and C2H2), which are too few to judge, the two are off by 12.5% and 20.6%, or 16.1% and 19.5% with a rough value for SiMe4."], "members": [{"member": "Si(OH)2", "BEB on Hartree–Fock's levels": 6.37, "BEB on G₀W₀'s levels": 7.09}, {"member": "SiH(OH)2", "BEB on Hartree–Fock's levels": 6.71, "BEB on G₀W₀'s levels": 7.44}, {"member": "SiH2(OH)2", "BEB on Hartree–Fock's levels": 6.77, "BEB on G₀W₀'s levels": 7.46}], "agreement": {"BEB on G₀W₀'s levels against BEB on Hartree–Fock's levels": {"on_each_member's_sign": {"agree": 3, "disagree": 0}, "on_each_pair's_order": {"agree": 3, "disagree": 0}, "mean_difference": 0.713, "mean_absolute_difference_as_percent_of_the_mean_size": 10.8, "mean_absolute_difference_in_changes_between_members_as_percent_of_their_mean_size": 10.0}}}, {"quantity": "the mean static electronic polarisability, in Å³", "methods_and_checks": ["ωB97M-V without its VV10 term, in PySCF, with all electrons in x2c-TZVPPall and diffuse functions. The polarisability is the electronic part alone, from the dipole in small static fields. The check that follows covers only the members that are marked as within it. On 16 measured polarisabilities (of hydrides, halides, three metallocenes and OsO4), ωB97M-V is off by a mean of 0.31 Å³ (3.6%), which passes the limit of 6% that was set beforehand, as do its trends."], "members": [{"member": "Si(OH)2", "ωB97M-V": 5.88}, {"member": "SiH(OH)2", "ωB97M-V": 6.0}, {"member": "SiH2(OH)2", "ωB97M-V": 5.22}]}]}